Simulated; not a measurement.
{"formula": "K2Cd(TeO3)2", "space_group": "R-3m", "property": "band gap", "method": {"name": "HSE06, without phonons or spin–orbit coupling, but for the values that name the coupling", "program": "dft", "known_error": "In our tests on crystals other than halides to which it gave 4 to 6 eV, HSE06 missed 14 measured band gaps by 0.4 eV on average, nearly always too narrow, and 28 edges of absorption by as much, either way."}, "notes": ["HSE06's band edges were sought on its k-mesh, at points where the ground state's bands lie at or near their edges, and where its own levels pointed to a narrower gap. So a place that symmetry doesn't fix is usually taken from those bands, and is only rough.", "The change that spin–orbit coupling makes to the gap is from HSE06 made self-consistent with it.", "Coordinates of k are in the reciprocal axes of the conventional cell."], "values": {"band_gap_eV": 4.82, "gap_type": "direct", "valence_top_at": "near k = (0.32, 0.32, 0)", "conduction_bottom_at": "near k = (0.32, 0.32, 0)", "least_direct_gap_eV": 4.82, "band_gap_with_spin_orbit_eV": 4.81, "least_direct_gap_with_spin_orbit_eV": 4.81}, "structure": {"cell": {"a": 5.967, "c": 19.152}, "sites": [["K", "6c", 0, 0, 0.1871], ["Cd", "3a", 0, 0, 0], ["Te", "6c", 0, 0, 0.3702], ["O", "18h", 0.162, 0.838, 0.5871]], "relaxed_in": "r²SCAN", "starting_structure": "a calculated one, made by putting other elements into a structure from the Materials Project or the Crystallography Open Database and relaxing it with the learned potential PET-OMat"}, "ground_state": {"method": "r²SCAN", "program": "dft", "energy_above_hull_meV_per_atom": 18, "band_gap_eV": 3.98, "band_gap_with_spin_orbit_eV": 3.98, "magnetic_order": "none"}, "run_times": {"this_property": ["HSE06 single point with band energies, 2 runs (11 atoms, 25 k-points): 7 s (bands at 5 k-points) and 17 s (bands at 2 k-points) on 16 vCPUs.", "HSE06+SOC single point with band energies (11 atoms, 25 k-points, bands at 2 k-points): 2.3 min on 16 vCPUs (AMD EPYC).", "Together these used 43 vCPU-minutes."]}}